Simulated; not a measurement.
{"formula": "Y2Ni4GeP3", "space_group": "P-4m2", "property": "optical response and colour of a metal", "method": {"name": "r²SCAN", "program": "dft", "known_error": "In our tests on 21 metals, its reflectance near 633 nm missed the measured one by 4 percentage points in the median, but by 19 to 28 in copper, TiN and AuAl₂, and in an earlier test by 38 in VN."}, "notes": ["The spectrum is that of independent particles, without local fields or spin–orbit coupling. The free electrons' damping isn't calculated, but taken as 0.1 eV. The transitions between bands are smeared by 0.1 eV, and their lifetimes, which would smooth peaks and dips, are left out.", "A reflectance is a flat surface's at normal incidence, and the colour is that of its mirror reflection in daylight. They and ε are means over polarisations. The film is free-standing and has that mean ε, and the sunlight is AM1.5G. The sphere is far smaller than the wavelength, and a value for a range is a mean over photon energy. The dip is the lowest clear local minimum from 390 to 750 nm, and its place is only rough.", "The lowest plasmon is taken as the first energy at which ε₁ rises through zero with an ε₂ under 2, or under 5 if that zero is sharp. The strongest peak of energy loss can lie far higher. Over 8 eV ε₁ often grazes zero, so the plasmon can be many eV wide, and another zero could have counted. Its energy hasn't been tested against measurement."], "values": {"unscreened_plasma_energy_of_free_electrons_eV": 3.81, "least_unscreened_plasma_energy_over_polarisations_eV": 2.89, "polarisation_of_plasmon_and_onset": "across c", "lowest_plasmon_eV": 18.46, "interband_onset_eV": null, "reflectance_percent": {"450 nm": 45, "550 nm": 48, "633 nm": 45, "650 nm": 44}, "permittivity_at_633_nm": {"ε1": 5.3, "ε2": 15}, "dip_in_reflectance": {"wavelength_nm": 660, "reflectance_percent": 44}, "interband_ε2": {"0.5 eV": 50, "0.75 eV": 35, "1 eV": 26, "1.25 eV": 17, "1.5 eV": 16, "2 eV": 16, "3 eV": 12, "5 eV": 10}, "colour_CIELAB": {"L*": 74, "a*": -2, "b*": 3, "C*": 3}, "sunlight_absorbed_by_an_opaque_piece_percent": 47, "daylight_through_a_10_nm_film_percent": 28, "width_of_hyperbolic_range_eV": 0.0, "absorption_of_a_small_sphere_in_water_um2_per_um3": {"400 to 700 nm": 16, "700 to 1350 nm": 7.7}, "mean_interband_ε2_from_800_to_2500_nm": 27}, "structure": {"cell": {"a": 3.925, "c": 9.386}, "sites": [["Y", "2g", 0, 0.5, 0.2438], ["Ni", "1a", 0, 0, 0], ["Ni", "1b", 0.5, 0.5, 0], ["Ni", "2g", 0, 0.5, 0.631], ["Ge", "1c", 0.5, 0.5, 0.5], ["P", "1d", 0, 0, 0.5], ["P", "2g", 0, 0.5, 0.8703]], "relaxed_in": "r²SCAN", "starting_structure": "a calculated one from the Alexandria database"}, "ground_state": {"method": "r²SCAN", "program": "dft", "energy_above_hull_meV_per_atom": 41, "magnetic_order": "none"}, "notes_on_the_results": {"notes": ["The free electrons' plasma energy is 3.81 eV (4.2 across c and 2.9 along c). The plasmon is given for light polarised across c, where the crystal conducts best. That polarisation's ε₁ first rises through zero at 1.40 eV, but with an ε₂ of 17 that is too damped to count as a plasmon. The lowest zero that is sharp, or has little loss, is the plasmon at 18.46 eV.", "Up to 8 eV, the mean ε₂ of the transitions between bands has a local peak of 9.2 at 7.2 eV. For light polarised across c, the ε₂ of the transitions between bands is already over 1 at 0.3 eV, the lowest energy that is looked at, so no onset is given. A clear window, in which it stays under 1 just above the plasmon, is looked for only where the plasmon lies under 5 eV.", "At 633 nm, depending on the polarisation, it reflects 46% across c and 42% along c, a contrast of 5 points by the unrounded values.", "The absorption of a small sphere of it in water has no strong, clear peak between 0.5 and 5 eV, but rises to 45 μm² per μm³ by 5 eV. The sphere's plasmon needs ε₁ near −3.5 and a small ε₂.", "From 5.24 eV to 5.59 eV, ε₁ is negative for one polarisation and positive for another, and that is the widest of several such stretches. But to count as hyperbolic it has to be larger in size than ε₂ in both, and no such range is 0.05 eV wide. Within that stretch it comes nearest at 5.32 eV, where ε is 0.52 + 9.3i across c and −0.45 + 8.5i along c."]}, "run_times": {"this_property": ["r²SCAN single point with independent-particle optics (10 atoms, 384 k-points, 192-point k-mesh for the optics, 138 bands, k·p interpolation between the k-points): 85 s on 4 vCPUs (AMD EPYC)."]}}